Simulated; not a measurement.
{"formula": "Mn2Cm3Sb3O14", "space_group": "R-3m", "property": "magnetic ordering temperature, exchange couplings and magnons", "method": {"name": "r²SCAN+U (U = 1.7 eV on Mn) fit to collinear orders' energies, with a classical Monte Carlo", "program": "The DFT code and UppASD 6.0.2", "known_error": "On oxides and fluorides with a U it was mostly too low, and came within a quarter of the measured ordering temperature for 7 of 9 in our first test but only 1 of 11 in a second, where it gave 0.1 to 2 times the measured one, and it was far too high for a ferromagnetic iodide."}, "notes": ["These values belong to the calculated collinear order, which may well not be the real one, and another order would have others.", "The couplings are from the energies of collinear orders, with the relaxed crystal held. 24 runs were made, in cells of up to 44 atoms. The k-meshes have 24 to 50 points.", "The Curie–Weiss temperature is much rougher than an ordering temperature, and can have the wrong sign where couplings compete.", "With a U the couplings and magnons may still be too strong. Classical spins order too low, which can hide that in the temperature.", "An element's sites are numbered as they come in the structure.", "The remaining notes are on the crystal's structure and ground state.", "Nearly all the compounds of Cm from which the hull is built are copies of like elements' compounds, so a missing competing phase is likelier than usual.", "In our tests on oxides, the gap in r²SCAN with a U missed measured ones by 0.5 eV on average, and was about as often too wide as too narrow.", "r²SCAN+U can choose the wrong magnetic order, or give one to a crystal that really has none."], "caution": "The crystal's structure or ground state is in some doubt; see the notes after the results.", "values": {"curie_temperature_K": null}, "structure": {"cell": {"a": 7.487, "c": 17.613}, "sites": [["Mn", "3a", 0, 0, 0], ["Mn", "3b", 0, 0, 0.5], ["Cm", "9d", 0.5, 0, 0.5], ["Sb", "9e", 0.5, 0, 0], ["O", "6c", 0, 0, 0.115], ["O", "18h", 0.1325, 0.8675, 0.6859], ["O", "18h", 0.149, 0.851, 0.4429]], "relaxed_in": "r²SCAN+U (U = 1.7 eV on Mn)", "starting_structure": "a guess, made by putting other elements into another crystal's structure, with its cell estimated from like compounds, by learned potentials and a fit to DFT's volumes"}, "ground_state": {"method": "r²SCAN+U", "program": "dft", "energy_above_hull_meV_per_atom": 0, "magnetic_order": "ferrimagnetic", "kind_of_order_is_decided_in_this_method": false}, "notes_on_the_results": {"notes": ["Because of the f moments of Cm, none of the figures below is given as a value.", "They are fitted to E = −Σ J e·e over pairs of unit vectors, so a positive J favours parallel spins. There are 16 couplings, out to 7.5 Å, which take in those of longer bonds. Of the couplings, 4 are too small to tell from none, and taken as none. The fit has no separate term for one bond within that reach, at 7.49 Å, so its coupling is either missing or taken in by others. The fit misses the energies by 0.02 meV per spin, where those energies span 15 meV per spin. The spins are Mn1 5.0, Mn2 5.0 and Cm 7.0 μB, by the orders' net moments. Spin–orbit coupling is left out, and the functional describes the f moments of Cm badly, so what follows may be far from the truth.", "The chief couplings in meV, each with the first atom's number of such neighbours and how their spins lie: Mn1–Cm −4.84 (6 at 3.65 Å, 67% opposed), +0.01 (12 at 6.43 Å, 67% opposed); Mn2–Cm −0.19 (6 at 3.74 Å, 33% opposed), −0.02 (6 at 6.26 Å, 33% opposed); Cm–Cm −4.01 (4 at 3.74 Å, 67% opposed), −0.03 (4 at 6.26 Å, 67% opposed), −0.04 (4 at 7.29 Å, parallel), −0.07 (2 at 7.49 Å, parallel); Mn1–Mn2 −0.21 (6 at 5.23 Å, opposed); Mn1–Mn1 −0.04 (6 at 7.29 Å, parallel), −0.13 (6 at 7.49 Å, parallel); Mn2–Mn2 −0.07 (6 at 7.29 Å, parallel).", "All of one atom's couplings add up to: Mn1 +9.89, Mn2 +0.44, Cm +8.15 meV. In such a sum each counts as positive where it favours this order. In the model, parallel spins lie 15 meV per spin above this order, with the structure held.", "Cooled in UppASD, the model ends in a spiral or canted state, 0.27 meV per spin below this order. That gain is 7.2% of the cooled state's energy. In that state the Mn1–Cm pairs at 3.65 Å that are parallel in this order have a mean cosine of −0.40, and the Cm–Cm pairs at 3.74 Å that are opposed in this order have a mean cosine of −0.26.", "In a classical Monte Carlo (UppASD) it is disordered even at a twenty-fifth of the 40 K of mean field, so no ordering temperature or magnons are given. The Curie–Weiss temperature is −91 K for these classical spins. In a ferrimagnet the Curie–Weiss temperature describes only the susceptibility far above the transition, and says little about the transition itself.", "With the same couplings, quantum spins that all had one S would have mean-field and Curie–Weiss temperatures (S + 1)/S times as large as these classical ones. But the model's moments differ in size, and if the real spins do too, no such factor holds.", "The remaining notes are on the crystal's structure and ground state.", "The magnetic order is undecided, since the lowest states are too close to rank with confidence."]}, "run_times": {"this_property": ["r²SCAN+U single point, 20 runs (spin-polarised): from 15 s (22 atoms, 50 k-points) to 4.8 min (44 atoms, 24 k-points) on 16 vCPUs, summing to 42 min.", "r²SCAN+U single point, 4 runs (22 atoms, 50 k-points, spin-polarised): 97 s to 1.7 min each on 4 vCPUs (Intel Xeon), summing to 6.6 min.", "UppASD, classical Heisenberg Monte Carlo temperature scan with the model's ground state (5 spins and 66 couplings per cell, supercells of some thousands of spins): 35 s on 16 vCPUs (AMD EPYC).", "Together these used 12 vCPU-hours."]}}